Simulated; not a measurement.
{"formula": "IOF3", "space_group": "P2_12_12_1", "property": "band gap under pressure", "method": {"name": "r²SCAN+rVV10, from cells of slightly less and more volume with the shape and atoms relaxed, at 0 K", "program": "dft", "known_error": "In our tests of r²SCAN on nine mostly stiff crystals without moments, the gap's dE/d ln V was on average 1.0 eV from the measured one and its dE/dP 7 meV per GPa, though a soft crystal's error per GPa can be many times that."}, "notes": ["Its molecules, chains or layers are only weakly bound to one another, so the modulus, and any slope per GPa, is rough.", "The slopes leave out spin–orbit coupling, which can change them.", "The remaining notes are on the crystal's structure and ground state.", "The gap of a halide in r²SCAN+rVV10 is typically 25 to 35% too narrow, by our tests.", "With spin–orbit coupling a gap in r²SCAN+rVV10 is usually too narrow, so it needn't be nearer the real one than the gap without."], "caution": "Some of these results are doubtful; see the notes after them.", "values": {"gap_slope_with_pressure_meV_per_GPa": -59.8, "gap_slope_with_log_volume_eV": 1.07, "least_direct_gap_slope_with_log_volume_eV": 0.6, "hydrostatic_bulk_modulus_GPa": 17.8}, "structure": {"cell": {"a": 4.954, "b": 5.37, "c": 11.132}, "sites": [["I", "4a", 0.1563, 0.0667, 0.0903], ["O", "4a", 0.1854, 0.6578, 0.5315], ["F", "4a", 0.0335, 0.2813, 0.2197], ["F", "4a", 0.038, 0.0081, 0.6839], ["F", "4a", 0.1787, 0.1222, 0.4611]], "relaxed_in": "r²SCAN+rVV10", "starting_structure": "a calculated one from the Materials Project"}, "ground_state": {"method": "r²SCAN+rVV10", "program": "dft", "energy_above_hull_meV_per_atom": 6, "band_gap_eV": 3.97, "band_gap_with_spin_orbit_eV": 3.65, "magnetic_order": "none"}, "notes_on_the_results": {"notes": ["With 2% less and more volume (steps of 0.02 in ln V), and the shape and atoms relaxed, the pressure changes by +0.39 and −0.32 GPa, which is a bulk modulus of 17.8 GPa. Each 1% of volume changes a by 0.52%, b by 0.28% and c by 0.21%.", "The r²SCAN+rVV10 gap changes by −20 meV when squeezed and by +23 meV when stretched, so dE/d ln V is 1.07 eV and dE/dP is −59.8 meV per GPa.", "The least direct gap changes by −10 meV when squeezed and by +14 meV when stretched, so its dE/d ln V is 0.60 eV and its dE/dP is −33.6 meV per GPa.", "A slope of under 1 eV in the volume is within the method's error, so even its sign is unsure.", "The remaining notes are on the crystal's structure and ground state.", "Learned potentials relaxed some other structures of this formula and put them higher, and DFT didn't calculate them, so one may still be lower."]}, "run_times": {"this_property": ["r²SCAN+rVV10 relaxation in a fixed cell, 6 runs (20 atoms, 144 k-points): from 14 s (1 step) to 49 s (8 steps) on 16 vCPUs (AMD EPYC), summing to 3.4 min.", "r²SCAN+rVV10 single point with band energies, 3 runs (20 atoms, bands at 24 k-points): from 8 s (32 k-points) to 9 s (36 k-points) on 16 vCPUs (AMD EPYC), summing to 26 s.", "Together these used 61 vCPU-minutes."]}}